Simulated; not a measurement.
{"formula": "NbNi4Au", "space_group": "F-43m", "property": "electric field gradients and quadrupole couplings", "method": {"name": "r²SCAN", "program": "our DFT code", "known_error": "In our tests on 74 crystals, 83 quadrupole couplings of various elements lay typically 10% from the measured ones, and within 25% four times in five, though small ones can be far off."}, "notes": ["The gradients are for atoms at rest. Vzz is the tensor's principal value of largest size. A coupling is the size of eQVzz/h, for the isotope's tabulated quadrupole moment Q (Stone, IAEA, INDC(NDS)-0833, 2021).", "Spin–orbit coupling is left out, which can move the gradients at and beside Au. In our tests it moved some heavy elements' by next to nothing, and Bi's in Bi₂Se₃ by over half.", "The gradient at Ni is less sure than the known error says. In our repeats of gradients over 0.3 × 10²¹ V/m² that passed our other checks, our DFT code's and VASP's sizes differed by over a quarter at 17 of 48 sites of Ni and 12 of 44 of Ir, against 4% of all others."], "values": {"sites": {"Nb": {"Vzz_1e21_V_per_m2": 0.0}, "Ni": {"Vzz_1e21_V_per_m2": -3.34, "asymmetry": 0.0, "Vzz_axis": "along ⟨111⟩", "isotope": "61Ni", "quadrupole_coupling_size_MHz": 13.1, "highest_NQR_line_MHz": 6.54}, "Au": {"Vzz_1e21_V_per_m2": 0.0}}}, "structure": {"cell": {"a": 6.682}, "sites": [["Nb", "4a", 0, 0, 0], ["Ni", "16e", 0.6251, 0.6251, 0.6251], ["Au", "4c", 0.25, 0.25, 0.25]], "relaxed_in": "r²SCAN", "starting_structure": "a calculated one from the Alexandria database"}, "ground_state": {"method": "r²SCAN", "program": "our DFT code", "energy_above_hull_meV_per_atom": 0, "magnetic_order": "none"}, "notes_on_the_results": {"notes": ["Among the atoms of Ni, Vzz lies along 4 different directions.", "By Löwdin's projections, Ni's d orbitals hold 8.86 electrons, and dxy + dx²−y² − (dxz + dyz)/2 − dz² is +0.03, with z along the axis of Vzz. These counts move charge from anions to cations, so they compare only between sites with like neighbours, and to about 0.03 electron. A positive imbalance makes Vzz more positive, but uneven p orbitals, which aren't counted, often outweigh it."]}, "run_times": {"this_property": ["Our DFT code, r²SCAN single point with electric field gradients, 2 runs (6 atoms): 25 s (14×14×14 k-mesh) and 35 s (17×17×17 k-mesh) on 4 vCPUs (AMD EPYC).", "Our DFT code, r²SCAN single point (6 atoms, 11×11×11 k-mesh): 20 s on 4 vCPUs (AMD EPYC).", "Together these used 5.3 vCPU-minutes."]}}